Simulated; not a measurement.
{"formula": "MgBe2Se3", "space_group": "Cc", "property": "Bader charges", "method": {"name": "r²SCAN, with Bader's analysis of the density", "program": "our DFT code", "known_error": "In our tests on over 100 crystals, our DFT code's and VASP's mean charges of an element differed by 0.01 e in the median, and by about 0.3 e at most, in perchlorates, where our DFT code's match a calculation with all the electrons."}, "notes": ["A Bader charge is not an oxidation state: in a salt it's usually smaller, and in an alloy it also counts how the atoms share the space.", "Our own script averages the atoms' charges, and gives any maximum of the density on a bond between two like atoms of a non-metal or metalloid to those atoms.", "The remaining notes are on the crystal's structure and ground state.", "The gap in r²SCAN is typically 20 to 30% too narrow, by our tests."], "structure": {"cell": {"a": 6.624, "b": 11.589, "c": 6.565, "beta": 108.44}, "sites": [["Mg", "4a", 0, 0.0877, 0], ["Be", "4a", 0.0024, 0.4167, 0.9946], ["Be", "4a", 0.4961, 0.2431, 0.9937], ["Se", "4a", 0.3549, 0.3986, 0.0964], ["Se", "4a", 0.3594, 0.2315, 0.6274], ["Se", "4a", 0.4054, 0.0803, 0.1305]], "relaxed_in": "r²SCAN", "starting_structure": "a calculated one from the Alexandria database"}, "values": {"mean_charges_e": {"Mg": 1.64, "Be": 1.64, "Se": -1.64}, "mean_basin_volumes_Å3": {"Mg": 6.6, "Be": 2.4, "Se": 36.0}}, "ground_state": {"method": "r²SCAN", "program": "our DFT code", "energy_above_hull_meV_per_atom": 51, "magnetic_order": "none"}, "run_times": {"this_property": ["Our DFT code, r²SCAN single point with Bader charges (12 atoms, 192 k-points): 47 s on 4 vCPUs (AMD EPYC)."]}}